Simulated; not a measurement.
{"formula": "YTaN2", "space_group": "R-3m", "property": "relaxed structure and formation energy", "method": {"name": "r²SCAN", "program": "dft", "known_error": "On compounds other than oxides and halides in our tests, it missed measured formation enthalpies by 0.06 eV per atom and volumes by 1.6% on average. Its competing phases and elements may have used any of our builds. Put on one zero, their energies agreed within 0.13 meV per atom in nine of ten, but about one magnetic run in fifty ended in another state."}, "notes": ["A learned potential took the relaxation's first steps, and DFT finished it. No distortion of lower symmetry was looked for, except any that an order of spins or orbitals brings, so the crystal may be unstable against one.", "The values with spin–orbit coupling rest on a further run, with no atom moved. All the others leave it out.", "The hull is built from a list of measured and predicted phases of these elements, in the same method. Most of those were relaxed by a learned potential and then loosely by DFT, which in a few left the potential's cell as it was.", "In our tests the cohesive energies of 22 transition metals missed by 0.4 eV per atom on average, and a compound carries its elements' errors in proportion.", "The states at the Fermi level are averaged over about 0.1 eV.", "The formation energy is relative to hcp Y (ferromagnetic in r²SCAN, unlike the real metal; the moments lower that metal by about 40 meV per Y atom), bcc Ta and N₂ molecules."], "structure": {"cell": {"a": 3.235, "c": 16.092}, "sites": [["Y", "3a", 0, 0, 0], ["Ta", "3b", 0, 0, 0.5], ["N", "6c", 0, 0, 0.2401]], "relaxed_in": "r²SCAN", "before_relaxation": {"source": "a calculated one from the Alexandria database", "space_group": "R-3m", "cell": {"a": 3.249, "c": 16.221}, "sites": [["Y", "3a", 0, 0, 0], ["Ta", "3b", 0, 0, 0.5], ["N", "6c", 0, 0, 0.2397]]}}, "values": {"formation_energy_eV_per_atom": -1.549, "energy_above_hull_meV_per_atom": 110, "cohesive_energy_eV_per_atom": 6.96, "band_gap_eV": 0.0, "states_at_fermi_level_per_eV_per_atom": 0.32, "unenhanced_sommerfeld_coefficient_mJ_per_K2_per_mol_of_atoms": 0.76, "density_g_per_cm3": 10.17, "volume_Å3_per_atom": 12.15, "magnetic_order": "none", "formation_energy_with_spin_orbit_eV_per_atom": -1.544, "band_gap_with_spin_orbit_eV": 0.0, "states_at_fermi_level_with_spin_orbit_per_eV_per_atom": 0.32, "dimensions_of_bonding": 3, "is_polar": false, "nearest_neighbours_Å": {"Ta–N": 2.21, "Y–N": 2.4}, "neighbours": {"Y": "6 N at 2.40 Å, 6 Y at 3.24 Å and 6 Ta at 3.27 Å [YN₆ octahedron, angles 85 to 95°]", "Ta": "6 N at 2.21 Å, 6 Ta at 3.24 Å and 6 Y at 3.27 Å [TaN₆ octahedron, angles 86 to 94°]", "N": "3 Ta at 2.21 Å and 3 Y at 2.40 Å"}, "lowest_mixture_of_other_formulas": [{"formula": "TaN", "space_group": "P-62m", "share_of_atoms": 0.5, "formation_energy_eV_per_atom": -1.359, "structure_is_from": "the Materials Project"}, {"formula": "YN", "space_group": "Fm-3m", "share_of_atoms": 0.5, "formation_energy_eV_per_atom": -1.959, "structure_is_from": "the Materials Project"}], "energy_above_that_mixture_meV_per_atom": 110}, "notes_on_the_results": {"notes": ["Through its 6 N, Y shares edges with 6 Y and 6 Ta, and corners with 6 Ta. Through its 6 N, Ta shares edges with 6 Y and 6 Ta, and corners with 6 Y.", "Another structure of this formula, one built by analogy with a form of ScTaN₂, in space group P6_3/mmc, lies 86 meV per atom below the crystal. That structure has a formation energy of −1.635 eV per atom and 12.1 Å³ per atom, and is listed with 8 atoms in its primitive cell. On its own mesh of k-points, that structure's gap is zero in r²SCAN.", "No lower state came from starting with parallel or opposed spins."]}, "run_times": {"relaxation_and_ground_state": ["The learned potential PET-MAD, first guess at the structure, which DFT may not use (4 atoms): 13 s on 4 vCPUs (AMD EPYC).", "r²SCAN single point, 6 runs: from 5 s (4 atoms, 196 k-points, spin-polarised) to 9 s (8 atoms, 432 k-points, spin-polarised, light settings) on 4 vCPUs (AMD EPYC), summing to 42 s.", "r²SCAN single point, 2 runs (8 atoms, 432 k-points, spin-polarised, light settings): 7 to 8 s each on 16 vCPUs (AMD EPYC).", "r²SCAN relaxation (4 atoms, 864 k-points, 6 steps): 8 s on 4 vCPUs (AMD EPYC).", "r²SCAN relaxation (4 atoms, 5,324 k-points, 6 steps): 10 s on 16 vCPUs (AMD EPYC).", "r²SCAN single point with band energies (4 atoms, 864 k-points, bands at 396 k-points): 8 s on 4 vCPUs (AMD EPYC).", "r²SCAN single point with density of states (4 atoms, 2,916 k-points): 11 s on 4 vCPUs (AMD EPYC).", "r²SCAN+SOC single point with density of states (4 atoms, 2,916 k-points): 14 s on 16 vCPUs (AMD EPYC).", "Together these used 16 vCPU-minutes."]}}